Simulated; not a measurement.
{"material": "amorphous Ta₇₃Hf₁₉La₈ oxide", "nominal_atomic_percent": {"Hf": 5.71, "La": 2.41, "O": 69.92, "Ta": 21.95}, "how_its_cells_were_made": "The learned potential PET-MAD-S 1.6 cooled 6 melts of about 99 atoms (starting temperature 4100 to 4400 K) at 90 to 97 K/ps, with its pressure corrected to DFT's, to 45% of their starting temperature, and then to 300 K in a few ps. VASP, in r²SCAN+rVV10 without spin, then relaxed each glass's atoms and volume at 0 K. Springs kept the hot anions from pairing. So fast a quench leaves more disorder than a real glass has, and the composition may really crystallise or unmix.", "cell": "Number 3 of 6. One cell's values scatter about the glass's.", "atoms_in_the_cell": {"Hf": 6, "La": 2, "O": 70, "Ta": 22}, "structure": {"method": "A learned potential's quench, last relaxed in r²SCAN+rVV10 by our DFT code.", "cubic_cell_side_angstrom": 11.104, "positions_angstrom": {"Hf": [[2.28, 4.48, 9.93], [10.85, 1.2, 4.19], [8.87, 10.69, 1.98], [0.85, 4.34, 4.41], [3.56, 7.49, 9.16], [8.13, 3.65, 0.0]], "La": [[3.05, 0.67, 7.7], [0.36, 8.64, 10.18]], "O": [[6.66, 2.69, 10.06], [7.05, 4.63, 7.18], [4.83, 8.64, 8.07], [0.68, 4.96, 8.65], [9.65, 4.07, 7.61], [1.61, 2.01, 3.56], [8.0, 8.86, 2.45], [6.75, 8.87, 10.17], [9.25, 8.92, 5.62], [8.9, 4.33, 1.76], [10.86, 11.09, 2.49], [10.74, 6.6, 0.62], [10.4, 3.19, 3.66], [8.39, 6.39, 5.99], [4.76, 9.63, 1.16], [6.4, 5.06, 0.51], [0.71, 5.72, 2.97], [10.17, 9.13, 1.15], [2.94, 9.27, 10.12], [0.77, 10.38, 4.57], [8.19, 5.25, 9.79], [1.51, 8.13, 1.34], [5.44, 9.14, 4.15], [3.39, 5.86, 1.77], [8.19, 4.22, 4.7], [6.08, 5.18, 3.55], [9.97, 0.49, 5.89], [8.14, 7.18, 0.52], [2.07, 3.0, 8.29], [9.51, 2.44, 10.34], [0.52, 8.08, 5.94], [6.02, 7.05, 5.68], [8.98, 1.22, 3.31], [2.47, 8.93, 3.62], [3.79, 10.25, 5.93], [3.37, 7.74, 5.99], [10.15, 6.8, 7.88], [7.33, 2.47, 1.51], [3.54, 5.43, 8.34], [0.44, 2.68, 5.85], [4.29, 0.93, 3.37], [6.62, 9.74, 6.77], [10.9, 5.76, 5.52], [4.93, 4.57, 5.86], [8.63, 0.14, 0.19], [4.56, 2.7, 8.11], [3.07, 0.98, 10.03], [4.91, 1.09, 0.59], [3.99, 3.66, 10.62], [8.89, 6.57, 3.44], [8.02, 0.04, 8.78], [10.84, 1.49, 8.3], [2.78, 4.34, 3.98], [4.62, 3.31, 2.37], [0.06, 10.89, 10.43], [2.24, 6.46, 10.47], [3.32, 2.36, 5.8], [10.12, 9.82, 8.33], [1.33, 4.37, 0.53], [7.35, 7.13, 8.46], [6.77, 10.95, 2.35], [1.4, 10.27, 6.99], [5.01, 6.78, 10.29], [5.24, 0.2, 9.02], [1.87, 4.86, 6.35], [6.69, 2.32, 3.9], [1.7, 7.63, 8.22], [2.13, 10.71, 1.45], [10.73, 8.2, 3.37], [5.72, 7.2, 2.0]], "Ta": [[9.48, 7.41, 1.79], [8.46, 3.15, 3.18], [2.25, 9.19, 5.48], [0.95, 9.52, 2.58], [8.5, 5.61, 7.87], [4.92, 2.16, 10.01], [9.67, 0.62, 9.75], [3.33, 2.54, 3.89], [10.57, 9.99, 6.56], [0.77, 6.33, 7.26], [5.18, 8.67, 6.06], [6.73, 5.28, 5.38], [3.47, 10.69, 0.21], [5.17, 5.24, 1.92], [6.55, 10.02, 8.67], [6.03, 8.98, 2.42], [0.19, 3.12, 7.63], [9.83, 7.28, 4.92], [6.87, 6.86, 10.27], [5.85, 1.53, 2.44], [3.64, 4.01, 7.01], [1.53, 6.1, 1.33]]}}, "density": {"method": "The volume that VASP's r²SCAN+rVV10 gave after the learned potential's quench.", "known_error": "It was 4% from the measured density (root mean square) in 45 oxide glasses and dense films.", "g_per_cm3": 7.82}, "thermal_conductivity": {"method": "Calculated by the harmonic theory of Allen and Feldman, in r²SCAN+rVV10 without spin, by our plane-wave PAW DFT code. That relaxed the cell's atoms again at its volume, to 0.003 eV/Å, and found its force constants by perturbation theory, at 500 eV and Γ. They were interpolated to 4×4×4 wavevectors, with the long-ranged forces of the Born charges. A mode's diffusivity sums its couplings to the others by the heat flux, and we gave that sum's delta function a Gaussian's standard deviation of 1.1 meV, which is four spacings of the lower half of the modes. The modes have Bose–Einstein statistics, and the structure is frozen at every temperature. Anharmonicity, the long free paths of sound waves, any electrons' heat and a film's interfaces are left out.", "known_error": "It usually reads low, and it failed its check on films. For about 55 bulk oxide glasses at room temperature, it gave a median 0.8 of the measured value, and 0.65 to 1.1 for eight in ten. About a quarter of those were measured as diffusivities, which we multiplied by our own heat capacities. For 19 oxide and nitride films the median was 0.8 too, but that range was 0.5 to 1.6, and it predicted the changes between one laboratory's films no better than assuming none. In–Zn and In–Ga–Zn oxides read 0.45 to 0.75, and no oxide of Hf or Zr could be checked. Other temperatures are nearly unchecked, and the cold values can be much lower still, as Si₃N₄'s was at 100 K.", "at_300_k_w_per_m_k": 0.689, "along_x_y_and_z_at_300_k_w_per_m_k": [0.679, 0.661, 0.729], "by_temperature_w_per_m_k": {"100 K": 0.364, "150 K": 0.486, "200 K": 0.575, "250 K": 0.641, "300 K": 0.689, "400 K": 0.752, "500 K": 0.789, "600 K": 0.811}}, "dielectric_response": {"method": "Perturbation theory in r²SCAN+rVV10 by our DFT code, on a shifted 2×2×2 mesh, with the ions' part from the harmonic modes at Γ. One soft mode can dominate that part in a cell.", "known_error": "These weren't themselves checked against measurements. In 356 oxide cells both constants were a median 2% above those of a method in VASP, whose static constant erred by about 25% against measured oxides. That one was 1.6 to 1.8 times too high for five of nine films with much La or Zr, and only 0.4 to 0.6 of the four highest measured constants, those of Nb₂O₅, SrTa₂O₆, LaLuO₃ and a bismuth borate.", "electronic_dielectric_constant": 4.27, "static_dielectric_constant": 18.9, "mean_born_charges_e": {"Hf": 5.22, "La": 4.45, "O": -2.48, "Ta": 6.06}}, "run_times": ["r²SCAN+rVV10 relaxation, perturbation theory with a field and Allen–Feldman sums in our DFT code (100 atoms): 726 s on 16 vCPUs (AMD EPYC)."]}